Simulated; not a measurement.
{"formula": "Mg8AgZn2", "space_group": "Immm", "property": "electric field gradients and quadrupole couplings", "method": {"name": "r²SCAN", "program": "dft", "known_error": "In our tests on 74 crystals, 83 quadrupole couplings of various elements lay typically 10% from the measured ones, and within 25% four times in five, though small ones can be far off."}, "notes": ["The gradients are for atoms at rest. Vzz is the tensor's principal value of largest size. A coupling is the size of eQVzz/h, for the isotope's tabulated quadrupole moment Q (Stone, IAEA, INDC(NDS)-0833, 2021). A site's number counts its element's sites in the structure's order."], "caution": "Some of these results are doubtful; see the notes after them.", "values": {"sites": {"Mg1": {"Vzz_1e21_V_per_m2": -0.65, "asymmetry": 0.8, "isotope": "25Mg", "quadrupole_coupling_size_MHz": 3.11, "highest_NQR_line_MHz": 0.851}, "Mg2": {"Vzz_1e21_V_per_m2": 0.54, "asymmetry": 0.23, "isotope": "25Mg", "quadrupole_coupling_size_MHz": 2.61, "highest_NQR_line_MHz": 0.774}, "Mg3": {"Vzz_1e21_V_per_m2": 0.9, "asymmetry": 0.29, "isotope": "25Mg", "quadrupole_coupling_size_MHz": 4.35, "highest_NQR_line_MHz": 1.28}, "Ag": {"Vzz_1e21_V_per_m2": -3.24, "asymmetry": 0.42}, "Zn": {"Vzz_1e21_V_per_m2": -1.24, "asymmetry": 0.98, "isotope": "67Zn", "quadrupole_coupling_size_MHz": 3.66, "highest_NQR_line_MHz": 0.972}}}, "structure": {"cell": {"a": 4.55, "b": 7.172, "c": 13.397}, "sites": [["Mg", "4g", 0, 0.2929, 0], ["Mg", "4i", 0, 0, 0.1567], ["Mg", "8l", 0, 0.2231, 0.3442], ["Ag", "2b", 0, 0.5, 0.5], ["Zn", "4j", 0.5, 0, 0.3142]], "relaxed_in": "r²SCAN", "starting_structure": "a calculated one from the Alexandria database"}, "ground_state": {"method": "r²SCAN", "program": "dft", "energy_above_hull_meV_per_atom": 35, "magnetic_order": "none"}, "notes_on_the_results": {"notes": ["At Zn, a coarser mesh of k-points changes the gradient by 16%.", "At Mg1, Mg2, Mg3 and Ag, a coarser mesh of k-points may change the gradient by up to a quarter, or by 0.04 × 10²¹ V/m² where it is small.", "Where the asymmetry is near 1, Vzz's sign and axis say little."]}, "run_times": {"this_property": ["r²SCAN single point with electric field gradients (11 atoms, 960 k-points): 8 s on 16 vCPUs (AMD EPYC).", "r²SCAN single point with electric field gradients (11 atoms, 432 k-points): 35 s on 4 vCPUs (Intel Xeon).", "Together these used 4.5 vCPU-minutes."]}}